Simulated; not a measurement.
{"formula": "Nb13Pt3", "space_group": "Amm2", "property": "relaxed structure and formation energy", "method": {"name": "r²SCAN", "program": "dft", "known_error": "On alloys and other crystals with few anions or none in our tests, it missed measured formation enthalpies by 0.05 eV per atom and volumes by 1.5% on average. Its competing phases and elements may have used any of our builds. Put on one zero, their energies agreed within 0.13 meV per atom in nine of ten, but about one magnetic run in fifty ended in another state."}, "notes": ["The values with spin–orbit coupling rest on a further run, with no atom moved. All the others leave it out.", "The hull is built from a list of measured and predicted phases of these elements, in the same method. Most of those were relaxed by a learned potential and then loosely by DFT, which in a few left the potential's cell as it was.", "In our tests the cohesive energies of 22 transition metals missed by 0.4 eV per atom on average, and a compound carries its elements' errors in proportion.", "The states at the Fermi level are averaged over about 0.1 eV.", "A label such as Nb1 counts that element's sites, in the structure's order.", "The formation energy is relative to bcc Nb and fcc Pt."], "structure": {"cell": {"a": 6.668, "b": 9.209, "c": 9.084}, "sites": [["Nb", "2a", 0, 0, 0], ["Nb", "2a", 0, 0, 0.4916], ["Nb", "2b", 0.5, 0, 0.5028], ["Nb", "4c", 0.2484, 0, 0.745], ["Nb", "4d", 0, 0.2461, 0.7458], ["Nb", "4e", 0.5, 0.2441, 0.2431], ["Nb", "8f", 0.2495, 0.2489, 0.9983], ["Pt", "2b", 0.5, 0, 0.9819], ["Pt", "4c", 0.2538, 0, 0.2537]], "relaxed_in": "r²SCAN", "before_relaxation": {"source": "a calculated one from the Alexandria database", "space_group": "Amm2", "cell": {"a": 6.702, "b": 9.245, "c": 9.14}, "sites": [["Nb", "2a", 0, 0, 0], ["Nb", "2a", 0, 0, 0.4919], ["Nb", "2b", 0.5, 0, 0.503], ["Nb", "4c", 0.2483, 0, 0.7455], ["Nb", "4d", 0, 0.246, 0.7465], ["Nb", "4e", 0.5, 0.2451, 0.244], ["Nb", "8f", 0.2494, 0.2492, 0.9986], ["Pt", "2b", 0.5, 0, 0.9827], ["Pt", "4c", 0.2541, 0, 0.2536]]}}, "values": {"formation_energy_eV_per_atom": -0.279, "energy_above_hull_meV_per_atom": 92, "cohesive_energy_eV_per_atom": 6.57, "band_gap_eV": 0.0, "states_at_fermi_level_per_eV_per_atom": 0.83, "unenhanced_sommerfeld_coefficient_mJ_per_K2_per_mol_of_atoms": 1.96, "density_g_per_cm3": 10.68, "volume_Å3_per_atom": 17.43, "magnetic_order": "none", "formation_energy_with_spin_orbit_eV_per_atom": -0.28, "band_gap_with_spin_orbit_eV": 0.0, "states_at_fermi_level_with_spin_orbit_per_eV_per_atom": 0.82, "dimensions_of_bonding": 3, "is_polar": true, "nearest_neighbours_Å": {"Nb–Pt": 2.73, "Nb–Nb": 2.77}, "neighbours": {"Nb1": "10 Nb (6 at 2.83 to 2.85 and 4 at 3.23 to 3.24 Å) and 4 Pt (2 at 2.86 and 2 at 3.34 Å)", "Nb2, Nb3 and Nb5": "2 Pt at 2.74 to 2.89 Å and 12 Nb (6 at 2.77 to 2.85 and 6 at 3.21 to 3.34 Å)", "Nb4": "1 Pt at 2.73 Å and 13 Nb at 2.77 to 3.36 Å", "Nb6": "10 Nb at 2.78 to 3.34 Å and 4 Pt (2 at 2.79, 1 at 3.20 and 1 at 3.27 Å)", "Nb7": "11 Nb (7 at 2.78 to 2.86 and 4 at 3.22 to 3.34 Å) and 3 Pt (1 at 2.84, 1 at 3.21 and 1 at 3.26 Å)", "Pt1": "12 Nb (6 at 2.73 to 2.84 and 6 at 3.20 to 3.34 Å) and 2 Pt at 2.97 Å", "Pt2": "11 Nb at 2.74 to 3.26 Å and 2 Pt at 2.97 and 3.28 Å"}, "lowest_mixture_of_other_formulas": [{"formula": "Nb7Pt", "space_group": "F4_132", "share_of_atoms": 0.5, "formation_energy_eV_per_atom": -0.252, "structure_is_from": "our own calculations"}, {"formula": "Nb3Pt", "space_group": "Pm-3n", "share_of_atoms": 0.5, "formation_energy_eV_per_atom": -0.457, "structure_is_from": "the Materials Project"}], "energy_above_that_mixture_meV_per_atom": 75}, "notes_on_the_results": {"notes": ["DFT reaches this structure both by itself and after a learned potential has taken the relaxation's first steps. No distortion of lower symmetry was looked for, except any that an order of spins or orbitals brings, so the crystal may be unstable against one.", "The crystal lies 92 meV per atom above another structure of this formula, one from our own calculations in space group Fm-3. That structure has a formation energy of −0.370 eV per atom and 17.6 Å³ per atom, and is listed with 16 atoms in its primitive cell. On its own mesh of k-points, that structure's gap is zero in r²SCAN.", "No lower state came from starting with parallel or opposed spins."]}, "run_times": {"relaxation_and_ground_state": ["The learned potential PET-MAD, first guess at the structure, which DFT may not use (16 atoms): 15 s on 4 vCPUs (Intel Xeon).", "r²SCAN single point, 3 runs (16 atoms): from 21 s (128 k-points, light settings) to 27 s (32 k-points, spin-polarised) on 4 vCPUs (AMD EPYC), summing to 71 s.", "r²SCAN single point, 12 runs (16 atoms): from 17 s to 22 s (both of those: 128 k-points, spin-polarised, light settings) on 16 vCPUs (AMD EPYC), summing to 3.7 min.", "r²SCAN relaxation, 2 runs (16 atoms): 12 s (48 k-points, 5 steps) and 24 s (128 k-points, 7 steps) on 16 vCPUs (AMD EPYC).", "r²SCAN single point with band energies (16 atoms, 144 k-points, bands at 140 k-points): 27 s on 16 vCPUs (AMD EPYC).", "r²SCAN single point with density of states (16 atoms, 108 k-points, 864-point k-mesh for the density of states): 24 s on 16 vCPUs (Intel Xeon).", "r²SCAN+SOC single point with density of states (16 atoms, 108 k-points, 864-point k-mesh for the density of states): 97 s on 16 vCPUs (AMD EPYC).", "Together these used 1.9 vCPU-hours."]}}